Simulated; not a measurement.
{"formula": "TiOCl", "space_group": "Pmmn", "property": "relaxed structure and ground state", "method": {"name": "BEEF-vdW", "program": "VASP 6.6.1", "in_general": "The crystal is relaxed with density functional theory in VASP, a plane-wave PAW code, using BEEF-vdW, a nonlocal van der Waals functional that was trained on molecules, solids and surfaces, with spin. DFT starts from a learned potential's guess (PET-MAD or PET-OMat) where that lies near the starting structure, and from the starting structure too where the guess goes far. A few collinear magnetic orders are tried wherever a moment survives, and the relaxation keeps the starting symmetry unless such an order lowers it. All this is at 0 K, for perfectly ordered crystals, without zero-point energy, spin–orbit coupling or a Hubbard U. VASP gives the energies, forces and stresses, and our own optimiser moves the atoms and the cell, with the stress corrected for the finite cutoff.", "caveats": ["The ground state's runs didn't search the filling of the open d or f shell, so a state of lower energy, perhaps with a gap, may have been missed."]}, "caution": "Some of these results are doubtful; see the notes after them.", "values": {"volume_Å3_per_atom": 18.08, "density_g_per_cm3": 3.04, "formation_energy_eV_per_atom": -2.368, "band_gap_eV": 0.0, "magnetic_order": "ferromagnetic", "net_spin_moment_μB_per_formula_unit": 1.0, "largest_atomic_spin_moment_μB": 0.67}, "structure": {"origin_choice": 2, "cell": {"a": 3.337, "b": 3.906, "c": 8.321}, "sites": [["Ti", "2a", 0.25, 0.25, 0.1078], ["O", "2b", 0.25, 0.75, 0.0581], ["Cl", "2b", 0.25, 0.75, 0.6804]], "relaxed_in": "BEEF-vdW", "starting_structure": "a measured one from the Crystallography Open Database", "before_relaxation": {"space_group": "Pmmn", "origin_choice": 2, "cell": {"a": 3.361, "b": 3.786, "c": 8.045}, "sites": [["Ti", "2a", 0.25, 0.25, 0.1193], ["O", "2b", 0.25, 0.75, 0.0554], ["Cl", "2b", 0.25, 0.75, 0.668]]}}, "measured": ["Measured at an unlisted temperature: a = 3.361 Å, b = 3.786 Å and c = 8.045 Å (Zhurnal Neorganicheskoi Khimii 35, 1945, 1990; COD 1534961). The relaxed volume is 6.0% larger. In the measured cell, the relaxed fractional coordinates put every atom within 0.10 Å of its measured place."], "notes_on_the_results": {"notes": ["Relaxed TiOCl: space group Pmmn, 6 atoms in the primitive cell, 18.08 Å³ per atom, 3.04 g/cm³", "Neighbours: Ti has 4 O (2 at 2.00 and 2 at 2.17 Å) and 2 Cl at 2.43 Å [TiO₄Cl₂ octahedron, angles 82 to 101°]. O has 4 Ti (2 at 2.00 and 2 at 2.17 Å). Cl has 2 Ti at 2.43 Å (87° apart). The shortest Ti–Ti distance is 3.13 Å.", "The strongest bonds, judged by their lengths, form layers, and the shortest contact between those is Cl–Cl at 3.95 Å.", "DFT ends in this structure from the starting structure.", "Formation energy: −2.368 eV per atom, from hcp Ti (space group P6_3/mmc), O₂ molecules and Cl₂ molecules.", "Magnetism: undecided, since the lowest states are too close to rank with confidence. One has opposed spins and no net moment, and the results here are for another, which is ferromagnetic, with a net moment of 1.00 μB per formula unit (μ₀M = 0.215 T). The pairs that O bridges at over 140° are Ti–O–Ti at 3.91 Å (156°). The moments within atomic spheres, whose radii are about 0.4 of each atom's shortest bond and so grow with it, are Ti 0.67 μB.", "This is the lowest state found from ten collinear starts. On the structure relaxed from parallel spins, rougher runs with fewer k-points give the states these energies in meV per Ti, by the share of Ti–Ti pairs that are opposed: parallel, 0; none at 3.12 Å, none at 3.93 Å and all at 7.02 Å, +0.3; 1/4 at 3.12 Å, none at 3.93 Å and 3/4 at 7.02 Å, +19.2; all at 3.12 Å, none at 3.93 Å and none at 7.02 Å, +24; half at 3.12 Å, all at 3.93 Å and half at 7.02 Å, +44. With each relaxed and with the full k-points, the best other state lies 0.2 meV per Ti higher. The list leaves out further states, from +25 up.", "Band gap (BEEF-vdW): none, so it is a metal. The density of states at the Fermi level, averaged over about 0.1 eV, is 0.50 per eV per atom. Its spin polarisation is 100%, in favour of the majority spin. It is a half-metal: the minority spin has a gap of 3.68 eV, with the Fermi level 3.30 eV above the gap's lower edge."]}, "run_times": {"this_calculation": ["VASP, BEEF-vdW single point, 25 runs (light settings): from 20 s (6 atoms, 120 k-points) to 4.5 min (12 atoms, 60 k-points, spin-polarised) on 16 vCPUs, summing to 39 min.", "VASP, BEEF-vdW single point, 3 runs (24 atoms, 32 k-points, spin-polarised, light settings): 4.0 to 8.0 min each on 32 vCPUs, summing to 16 min.", "The learned potential PET-OMat, finite-difference Hessian to precondition DFT's relaxation, 14 runs: from 9 s to 17 s (both of those: 12 atoms) on 4 vCPUs (Intel Xeon), summing to 3.0 min.", "VASP, BEEF-vdW relaxation, 14 runs: from 2.7 min (6 atoms, 448 k-points, 4 steps) to 32 min (12 atoms, 96 k-points, spin-polarised, 15 steps) on 16 vCPUs, summing to 3.4 h.", "VASP, BEEF-vdW relaxation, 2 runs (24 atoms, spin-polarised): 45 min (48 k-points, 11 steps) and 74 min (120 k-points, 6 steps) on 32 vCPUs.", "VASP, BEEF-vdW single point with band energies (6 atoms, 480 k-points, bands at 226 k-points, spin-polarised): 6.2 min on 16 vCPUs (AMD EPYC).", "Together these used 140 vCPU-hours."]}}